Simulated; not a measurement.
{"material": "Al(111) on IrSi(011) (MnP structure)", "family": "metal films on ceramics with which they would react", "design": {"metal": "Al(111)", "substrate": "IrSi(011)"}, "interface": "Al(111) on IrSi(011) (MnP structure)", "metal_structure": "fcc", "model": "A clean film on a clean face, at 0 K. It is strained to a common cell with at least six of its atoms to a layer, and never to a smaller one or a multiple of that, even where the two lattices match, so it usually meets the face at many different sites. The work of adhesion is the work to part them, or twice the metal's surface energy if that is less. The contact angle follows from it by the Young–Dupré equation.", "method": "r²SCAN+rVV10 with PAW at 450 eV, in the DFT code. The learned potential PET-MAD searched for the face's reconstruction and the film's placing, and DFT relaxed the lowest that it found, with the ceramic's lower half held and the film's outer layers rigid. There is no dipole correction. Each material's crystal and surface energy, and an insulator's band edges, were calculated once beforehand, and aren't among this design's timed runs.", "check_against_measurements": {"summary": "This method failed its check. On 45 pairs that would react, changes in the work of adhesion were 1.3 J/m² from those of liquid drops, mostly read at second hand, where 0.45 was allowed and predicting none gives 0.94. Under half of the large changes had the right sign. The drops' works were divided by 0.78, for temperature. A real drop lies on the products of its reaction, while this film lies on the unreacted crystal. The angle was not scored, and the height and any barrier are unchecked.", "properties": {}}, "known_limit": "The work to part is the strained film's, while the metal's surface energy is the unstrained one. The contact angle, the cap on the work of adhesion and any interface energy therefore mix the two, and may be biased where the strain changes the film's area by over 5%, as it does in this cell. The size of that bias wasn't calculated.", "caution": "Some of these results are doubtful; see the notes after them.", "work_of_adhesion_J_per_m2": 2.06, "work_to_part_J_per_m2": 2.61, "work_to_part_before_sides_relax_J_per_m2": 3.17, "work_to_part_by_PET_MAD_J_per_m2": 2.13, "given_back_as_sides_relax_J_per_m2": {"film": 0.31, "ceramic": 0.26}, "contact_angle_degrees": 0, "metal_surface_energy_J_per_m2": 1.03, "ceramic_surface_energy_mean_of_both_faces_J_per_m2": 2.0, "first_layer_above_highest_ceramic_atom_angstrom": 1.83, "first_layer_to_nearest_ceramic_atom": {"Al–Si": {"least_angstrom": 2.45, "mean_angstrom": 2.68, "film_atoms": 12, "film_atoms_near_the_least": 10, "near_means_within_angstrom": 0.35}, "Al–Ir": {"least_angstrom": 2.51, "mean_angstrom": 2.84, "film_atoms": 12, "film_atoms_near_the_least": 8, "near_means_within_angstrom": 0.35}}, "in_the_top_angstrom_of_a_cell_of_the_bare_face": "2 Si and 4 Ir", "area_angstrom2": 78.1, "film_principal_strains": [-0.0188, -0.0378], "angle_as_laid_between_film_shortest_in_plane_bond_and_face_shortest_repeat_degrees": 0.0, "k_mesh": [5, 2, 1], "crystals": ["IrSi is indexed in Pnma, with a = 5.536 Å, b = 3.232 Å, c = 6.268 Å, as DFT relaxed it. It started from the Crystallography Open Database's entry 1527672, which PET-MAD relaxed first."], "structure_relaxed_by_PET_MAD": {"cell_angstrom": [[5.536, 0.0, 0.0], [0.0, 14.104, 0.0], [0.0, 0.0, 27.287]], "elements": ["Si", "Si", "Si", "Si", "Ir", "Ir", "Ir", "Ir", "Ir", "Ir", "Ir", "Ir", "Si", "Si", "Si", "Si", "Si", "Si", "Si", "Si", "Ir", "Ir", "Ir", "Ir", "Ir", "Ir", "Ir", "Ir", "Si", "Si", "Si", "Si", "Si", "Si", "Si", "Si", "Ir", "Ir", "Ir", "Ir", "Ir", "Ir", "Ir", "Ir", "Si", "Si", "Si", "Si", "Al", "Al", "Al", "Al", "Al", "Al", "Al", "Al", "Al", "Al", "Al", "Al", "Al", "Al", "Al", "Al", "Al", "Al", "Al", "Al", "Al", "Al", "Al", "Al", "Al", "Al", "Al", "Al", "Al", "Al", "Al", "Al", "Al", "Al", "Al", "Al", "Al", "Al", "Al", "Al", "Al", "Al", "Al", "Al", "Al", "Al", "Al", "Al"], "positions_angstrom": [[4.542, 5.687, 5.501], [4.542, 12.739, 5.501], [3.764, 2.162, 5.5], [3.764, 9.214, 5.5], [0.044, 0.661, 6.12], [0.044, 7.713, 6.12], [2.728, 4.188, 6.122], [2.728, 11.24, 6.122], [5.46, 3.663, 6.328], [5.46, 10.715, 6.328], [2.848, 0.137, 6.325], [2.848, 7.189, 6.325], [1.053, 5.709, 6.996], [1.053, 12.761, 6.996], [1.719, 2.183, 6.997], [1.719, 9.235, 6.997], [4.516, 0.158, 8.15], [4.516, 7.21, 8.15], [3.79, 3.684, 8.152], [3.79, 10.736, 8.152], [0.01, 2.192, 8.902], [0.01, 9.244, 8.902], [2.758, 5.718, 8.902], [2.758, 12.77, 8.902], [5.537, 5.22, 9.196], [5.551, 12.31, 9.119], [2.757, 1.702, 9.176], [2.761, 8.781, 9.112], [1.004, 0.203, 10.056], [0.993, 7.269, 9.915], [1.74, 3.72, 10.001], [1.802, 10.802, 9.949], [3.776, 5.33, 11.052], [3.87, 12.483, 11.022], [4.428, 1.935, 11.058], [4.507, 8.878, 10.966], [-0.074, 3.958, 12.169], [0.097, 10.938, 11.739], [2.759, 0.399, 12.02], [2.688, 7.409, 11.729], [5.418, 6.911, 12.102], [5.499, 13.888, 12.408], [2.708, 3.377, 12.258], [2.903, 10.352, 12.181], [0.904, 1.884, 12.682], [1.02, 8.941, 12.69], [1.749, 5.514, 12.743], [1.815, 12.397, 12.649], [3.814, 8.343, 13.784], [6.444, 8.542, 15.119], [5.071, 10.741, 14.208], [3.737, 13.28, 14.256], [7.928, 10.77, 14.683], [6.438, 13.067, 14.89], [5.321, 15.47, 14.903], [4.037, 17.94, 14.438], [8.177, 15.617, 14.562], [6.764, 17.901, 14.621], [5.324, 6.152, 14.609], [8.13, 6.281, 14.99], [4.02, 7.021, 17.139], [6.727, 6.96, 17.22], [5.287, 9.42, 17.253], [4.02, 11.721, 16.685], [8.127, 9.356, 17.095], [6.762, 11.693, 17.192], [5.337, 14.031, 17.186], [3.96, 16.402, 17.099], [8.143, 14.029, 16.95], [6.765, 16.388, 17.09], [5.353, 18.723, 16.985], [8.133, 18.716, 17.088], [3.964, 5.42, 19.483], [6.732, 5.42, 19.483], [5.348, 7.77, 19.483], [3.964, 10.121, 19.483], [8.116, 7.77, 19.483], [6.732, 10.121, 19.483], [5.348, 12.472, 19.483], [3.964, 14.822, 19.483], [8.116, 12.472, 19.483], [6.732, 14.822, 19.483], [5.348, 17.173, 19.483], [8.116, 17.173, 19.483], [3.964, 8.554, 21.787], [6.732, 8.554, 21.787], [5.348, 10.904, 21.787], [3.964, 13.255, 21.787], [8.116, 10.904, 21.787], [6.732, 13.255, 21.787], [5.348, 15.606, 21.787], [3.964, 17.956, 21.787], [8.116, 15.606, 21.787], [6.732, 17.956, 21.787], [5.348, 6.203, 21.787], [8.116, 6.203, 21.787]]}, "structure_relaxed_by_DFT": {"cell_angstrom": [[5.536, 0.0, 0.0], [0.0, 14.104, 0.0], [0.0, 0.0, 27.287]], "elements": ["Si", "Si", "Si", "Si", "Ir", "Ir", "Ir", "Ir", "Ir", "Ir", "Ir", "Ir", "Si", "Si", "Si", "Si", "Si", "Si", "Si", "Si", "Ir", "Ir", "Ir", "Ir", "Ir", "Ir", "Ir", "Ir", "Si", "Si", "Si", "Si", "Si", "Si", "Si", "Si", "Ir", "Ir", "Ir", "Ir", "Ir", "Ir", "Ir", "Ir", "Si", "Si", "Si", "Si", "Al", "Al", "Al", "Al", "Al", "Al", "Al", "Al", "Al", "Al", "Al", "Al", "Al", "Al", "Al", "Al", "Al", "Al", "Al", "Al", "Al", "Al", "Al", "Al", "Al", "Al", "Al", "Al", "Al", "Al", "Al", "Al", "Al", "Al", "Al", "Al", "Al", "Al", "Al", "Al", "Al", "Al", "Al", "Al", "Al", "Al", "Al", "Al"], "positions_angstrom": [[4.542, 5.687, 5.501], [4.542, 12.739, 5.501], [3.764, 2.162, 5.5], [3.764, 9.214, 5.5], [0.044, 0.661, 6.12], [0.044, 7.713, 6.12], [2.728, 4.188, 6.122], [2.728, 11.24, 6.122], [5.46, 3.663, 6.328], [5.46, 10.715, 6.328], [2.848, 0.137, 6.325], [2.848, 7.189, 6.325], [1.053, 5.709, 6.996], [1.053, 12.761, 6.996], [1.719, 2.183, 6.997], [1.719, 9.235, 6.997], [4.516, 0.158, 8.15], [4.516, 7.21, 8.15], [3.79, 3.684, 8.152], [3.79, 10.736, 8.152], [0.01, 2.192, 8.902], [0.01, 9.244, 8.902], [2.758, 5.718, 8.902], [2.758, 12.77, 8.902], [5.528, 5.236, 9.216], [5.538, 12.299, 9.123], [2.766, 1.703, 9.18], [2.773, 8.776, 9.127], [1.013, 0.205, 9.996], [1.014, 7.281, 9.872], [1.734, 3.723, 9.958], [1.774, 10.809, 9.891], [3.75, 5.267, 11.034], [3.829, 12.423, 11.003], [4.48, 1.853, 11.047], [4.531, 8.821, 10.958], [-0.05, 3.902, 12.102], [0.071, 10.886, 11.715], [2.773, 0.345, 12.006], [2.688, 7.361, 11.716], [5.422, 6.819, 11.998], [5.524, 13.851, 12.244], [2.724, 3.307, 12.184], [2.866, 10.295, 12.044], [0.911, 1.831, 12.681], [1.005, 8.88, 12.656], [1.753, 5.454, 12.697], [1.802, 12.339, 12.614], [3.803, 8.321, 13.743], [6.525, 8.514, 15.077], [5.106, 10.709, 14.188], [3.801, 13.252, 14.15], [7.973, 10.76, 14.586], [6.502, 13.065, 14.851], [5.366, 15.452, 14.886], [4.066, 17.903, 14.327], [8.21, 15.574, 14.508], [6.805, 17.854, 14.564], [5.353, 6.127, 14.531], [8.137, 6.216, 14.934], [4.005, 7.0, 17.112], [6.721, 6.934, 17.187], [5.299, 9.39, 17.206], [4.015, 11.703, 16.686], [8.141, 9.333, 17.1], [6.759, 11.666, 17.155], [5.353, 14.006, 17.163], [3.971, 16.386, 17.081], [8.16, 14.013, 16.946], [6.778, 16.37, 17.103], [5.361, 18.697, 16.923], [8.138, 18.686, 17.086], [3.973, 5.4, 19.448], [6.741, 5.4, 19.448], [5.357, 7.75, 19.448], [3.973, 10.101, 19.448], [8.125, 7.75, 19.448], [6.741, 10.101, 19.448], [5.357, 12.452, 19.448], [3.973, 14.802, 19.448], [8.125, 12.452, 19.448], [6.741, 14.802, 19.448], [5.357, 17.153, 19.448], [8.125, 17.153, 19.448], [3.973, 8.534, 21.751], [6.741, 8.534, 21.751], [5.357, 10.884, 21.751], [3.973, 13.235, 21.751], [8.125, 10.884, 21.751], [6.741, 13.235, 21.751], [5.357, 15.586, 21.751], [3.973, 17.936, 21.751], [8.125, 15.586, 21.751], [6.741, 17.936, 21.751], [5.357, 6.183, 21.751], [8.125, 6.183, 21.751]]}, "work_of_adhesion_is_capped": "The calculated work to part is larger than the metal's own work of cohesion, so the work of adhesion is the latter. The work to part is the interface's, and a margin of under about 0.1 J/m² doesn't settle which would break first.", "notes_on_the_results": {"warnings": ["The first layer has been pulled out of shape. For 1 of its 12 Al, the nearest atom of the film's other layers is 3.62 Å away, against 2.79 Å as it was laid. Parting the film just behind that layer wasn't calculated.", "By PET-MAD's energies of known phases, these two would react, by 0.30 eV an atom. This is their contact before any new phase has grown."]}, "run_times": ["search of a film's placings with PET-MAD (96 atoms): 59 s on 16 vCPUs (AMD EPYC).", "r²SCAN+rVV10 relaxation of a slab, 5 runs (48 to 96 atoms): 89 to 208 s each on 16 vCPUs (AMD EPYC, Intel Xeon)."]}